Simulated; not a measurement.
{"formula": "TlS2Cl4", "space_group": "P1", "property": "relaxed structure and formation energy", "method": {"name": "r²SCAN+rVV10", "program": "our DFT code", "known_error": "On layered crystals in our tests, it missed measured formation enthalpies by 0.08 eV per atom and volumes by 1.9% on average. Its competing phases and elements may have used any of our builds. Put on one zero, their energies agreed within 0.13 meV per atom in nine of ten, but about one magnetic run in fifty ended in another state."}, "notes": ["The values with spin–orbit coupling rest on a further run, with no atom moved. All the others leave it out. In our tests on six compounds, our DFT code and VASP differed by 0.01 eV per atom on average in the coupling's effect on the formation energy.", "The hull is built from a list of measured and predicted phases of these elements, in the same method. Most of those were relaxed by a learned potential and then loosely by DFT, which in a few left the potential's cell as it was.", "Without spin–orbit coupling, which lowers free atoms of Tl, Pb, Bi and Po, the cohesive energy is too high.", "A label such as Tl1 counts that element's sites, in the structure's order.", "The formation energy is relative to hcp Tl, orthorhombic S₈ and Cl₂ molecules.", "Without spin–orbit coupling, the gap in r²SCAN+rVV10 of a halide of Tl or Pb is typically about 10% too narrow."], "caution": "Some of these results are doubtful; see the notes after them.", "values": {"formation_energy_eV_per_atom": -0.561, "energy_above_hull_meV_per_atom": 52, "cohesive_energy_eV_per_atom": 2.53, "band_gap_eV": 2.53, "gap_is_direct": false, "least_direct_gap_eV": 2.61, "density_g_per_cm3": 3.34, "volume_Å3_per_atom": 29.13, "magnetic_order": "none", "formation_energy_with_spin_orbit_eV_per_atom": -0.544, "band_gap_with_spin_orbit_eV": 2.54, "least_direct_gap_with_spin_orbit_eV": 2.61, "dimensions_of_bonding": 2, "is_polar": true, "nearest_neighbours_Å": {"S–S": 1.92, "S–Cl": 2.06, "Tl–Cl": 2.45}, "neighbours": {"Tl1": "7 Cl at 3.20 to 3.54 Å [1 more Cl at 4.12 Å]", "Tl2": "4 Cl (2 at 2.45, 1 at 2.46 and 1 at 2.47 Å) [TlCl₄ tetrahedron, angles 103 to 115°]", "S1, S2, S3 and S4": "1 S at 1.92 to 1.94 Å and 1 Cl at 2.06 to 2.12 Å (S–S–Cl 108 to 110°)", "Cl1, Cl6 and Cl7": "1 S at 2.10 to 2.12 Å and 1 Tl at 3.26 to 3.54 Å (S–Cl–Tl 101 to 118°)", "Cl2, Cl3, Cl4 and Cl8": "2 Tl (1 at 2.45 to 2.47 and 1 at 3.20 to 3.34 Å) (91 to 93° apart)", "Cl5": "1 S at 2.06 Å"}, "shortest_distances_of_other_pairs_Å": {"Tl–S": 3.6}, "lowest_mixture_of_other_formulas": [{"formula": "TlCl3", "space_group": "C2/m", "share_of_atoms": 0.571, "formation_energy_eV_per_atom": -0.939, "structure_is_from": "the Materials Project"}, {"formula": "S2Cl2", "space_group": "Fdd2", "share_of_atoms": 0.286, "formation_energy_eV_per_atom": -0.269, "structure_is_from": "the Materials Project"}, {"formula": "S", "share_of_atoms": 0.143}], "energy_above_that_mixture_meV_per_atom": 52}, "structure": {"cell": {"a": 7.186, "b": 8.207, "c": 7.437, "alpha": 102.03, "beta": 99.55, "gamma": 102.81}, "sites": [["Tl", "1a", 0, 0, 0], ["Tl", "1a", -0.0151, 0.5102, 0.0385], ["S", "1a", 0.0946, 0.2165, 0.6378], ["S", "1a", 0.3052, 0.118, 0.579], ["S", "1a", 0.412, 0.7279, 0.635], ["S", "1a", 0.4914, 0.6862, 0.8768], ["Cl", "1a", -0.0839, 0.2176, 0.3843], ["Cl", "1a", -0.0389, 0.6194, 0.7524], ["Cl", "1a", -0.0484, 0.7503, 0.2782], ["Cl", "1a", 0.2751, 0.4078, 0.1195], ["Cl", "1a", 0.525, 0.3116, 0.5457], ["Cl", "1a", 0.4413, 0.8771, 0.0905], ["Cl", "1a", 0.6484, 0.8919, 0.5739], ["Cl", "1a", 0.7111, 0.2535, 0.989]], "relaxed_in": "r²SCAN+rVV10", "before_relaxation": {"source": "a calculated one from the Alexandria database", "space_group": "P1", "cell": {"a": 8.205, "b": 8.308, "c": 8.629, "alpha": 101.76, "beta": 103.38, "gamma": 96.95}, "sites": [["Tl", "1a", 0, 0, 0], ["Tl", "1a", 0.071, 0.5087, 0.0043], ["S", "1a", 0.2177, 0.2552, 0.5734], ["S", "1a", 0.3937, 0.1419, 0.5134], ["S", "1a", 0.463, 0.7383, 0.7068], ["S", "1a", 0.5696, 0.6947, 0.9137], ["Cl", "1a", 0.038, 0.2789, 0.3614], ["Cl", "1a", 0.0579, 0.6451, 0.7721], ["Cl", "1a", 0.1262, 0.7519, 0.2402], ["Cl", "1a", 0.2815, 0.3181, 0.0095], ["Cl", "1a", 0.5856, 0.3089, 0.4791], ["Cl", "1a", 0.6239, 0.9176, 0.1035], ["Cl", "1a", 0.6511, 0.8218, 0.5966], ["Cl", "1a", 0.8029, 0.3172, 0.9715]]}}, "notes_on_the_results": {"notes": ["DFT reaches this structure both by itself and after a learned potential has taken the relaxation's first steps. No distortion of lower symmetry was looked for, except any that an order of spins or orbitals brings, so the crystal may be unstable against one.", "The crystal's relaxation moved far from the starting structure.", "Through its 7 Cl, Tl1 shares edges with 2 Tl. Through its 4 Cl, Tl2 shares edges with 2 Tl. That count leaves out S.", "The strongest bonds, judged by their lengths, form layers, and the shortest contact between those is S–Cl at 3.40 Å.", "No moments survive from a start with parallel spins.", "The band gap is indirect, from the zone-boundary point k = (0, 0.5, −0.5) to a point near k = (0.01, −0.25, 0.04). The least direct gap lies at a point near k = (0, −0.42, 0.25). Here k is in the reciprocal axes of the conventional cell."]}, "run_times": {"relaxation_and_ground_state": ["The learned potential PET-MAD, first guess at the structure, which DFT may not use (14 atoms): 24 s on 4 vCPUs (AMD EPYC).", "Our DFT code, r²SCAN+rVV10 single point, 2 runs (14 atoms, spin-polarised): 17 s (18 k-points) and 21 s (3×3×3 k-mesh) on 16 vCPUs (Intel Xeon).", "Our DFT code, r²SCAN+rVV10 single point (14 atoms, 18 k-points): 12 s on 4 vCPUs (Intel Xeon).", "Our DFT code, r²SCAN+rVV10 relaxation, 5 runs (14 atoms): from 8 s (18 k-points, 2 steps) to 81 s (3×3×3 k-mesh, 22 steps) on 16 vCPUs (Intel Xeon), summing to 2.5 min.", "Our DFT code, r²SCAN+rVV10 single point with band energies, 3 runs (14 atoms, 36 k-points): from 9 s (bands at 15 k-points) to 32 s (bands at 77 k-points) on 16 vCPUs (Intel Xeon), summing to 58 s.", "Our DFT code, r²SCAN+rVV10+SOC single point with band energies (14 atoms, 18 k-points, bands at 14 k-points): 25 s on 16 vCPUs (Intel Xeon).", "Together these used 75 vCPU-minutes."]}}